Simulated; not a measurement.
{"formula": "SrCa(O2)2", "space_group": "C2/m", "property": "quasiparticle band gap", "method": {"name": "G₀W₀ from r²SCAN, without phonons or spin–orbit coupling, but for the values that name the coupling", "program": "dft", "known_error": "In our tests on 25 oxides such as SnO₂, CaO and LaAlO₃, G₀W₀ from r²SCAN missed 12 measured band gaps by 0.4 eV on average, either way, and lay 0.3 above 13 edges of absorption."}, "notes": ["For the gap with spin–orbit coupling, each band edge is moved as the coupling moves it in r²SCAN.", "Excitons absorb light below this gap: by some tens of meV in a covalent semiconductor, by up to several tenths of an eV in an oxide, and by 1 to 4 eV where molecular ions or separate groups, such as NO₂⁻ or VO₄³⁻, hold them.", "The DFT code gives the quasiparticle levels, and our own scripts extrapolate them in plane waves and k-points and interpolate them onto a denser mesh of k-points.", "Coordinates of k are in the reciprocal axes of the conventional cell."], "values": {"band_gap_eV": 5.64, "gap_type": "indirect", "valence_top_at": "zone-boundary point k = (1, 0, 0)", "conduction_bottom_at": "near k = (0.53, 0.03, −0.47)", "least_direct_gap_eV": 5.78, "least_direct_gap_at": "zone-boundary point k = (0.5, 0.5, −0.5)", "numerical_error_eV": 0.07, "quasiparticle_weight_at_valence_top": 0.77, "quasiparticle_weight_at_conduction_bottom": 0.81, "gap_between_the_same_states_in_r²SCAN_eV": 2.94, "gap_between_the_same_states_with_bare_exchange_eV": 14.0, "band_gap_with_spin_orbit_eV": 5.64, "least_direct_gap_with_spin_orbit_eV": 5.78}, "structure": {"cell": {"a": 6.164, "b": 4.777, "c": 5.591, "beta": 92.58}, "sites": [["Sr", "2a", 0, 0, 0], ["Ca", "2d", 0, 0.5, 0.5], ["O", "4i", 0.1102, 0, 0.452], ["O", "4i", 0.4127, 0, 0.0882]], "relaxed_in": "r²SCAN", "starting_structure": "a calculated one from the Open Quantum Materials Database"}, "ground_state": {"method": "r²SCAN", "program": "dft", "energy_above_hull_meV_per_atom": 37, "band_gap_eV": 2.93, "magnetic_order": "none"}, "notes_on_the_results": {"notes": ["On 64 k-points, with the screening and the empty bands cut off at 100 eV, G₀W₀'s gap is an unconverged 5.37 eV. Extrapolating the mesh, from 32 and 64 points, changes that by 0.00 eV. Extrapolating the basis, by runs with harder PAW files and cutoffs of up to 400 eV on a coarser mesh, and by a remainder that is fitted to higher cutoffs in small cells, changes it by +0.27 eV. An edge lies between the mesh's points, where the correction is interpolated. The numerical error is about ±0.07 eV, mostly from the basis.", "Spin–orbit coupling changes r²SCAN's gap by under 0.02 eV.", "The remaining notes are on the crystal's structure and ground state.", "Another structure of this formula, one from OQMD in space group C2, lies 19 meV per atom below the crystal."]}, "run_times": {"this_property": ["G₀W₀@r²SCAN quasiparticle energies with their ground state, 5 runs (6 atoms): from 6 s (2×2×2 k-mesh, 209 bands, 100 eV screening cutoff) to 19 s (2×2×2 k-mesh, 805 bands, 260 eV screening cutoff) on 4 vCPUs (AMD EPYC), summing to 64 s.", "G₀W₀@r²SCAN quasiparticle energies with their ground state (6 atoms, 2×2×2 k-mesh, 1,516 bands, 400 eV screening cutoff): 22 s on 16 vCPUs (AMD EPYC).", "r²SCAN single point with band energies, 2 runs (6 atoms, 100 k-points): 5 s (bands at 2 k-points) and 7 s (bands at 22 k-points) on 4 vCPUs (AMD EPYC).", "r²SCAN+SOC single point with band energies (6 atoms, 100 k-points, with a search for the band edges over many further k-points): 7 s on 16 vCPUs (AMD EPYC).", "Together these used 13 vCPU-minutes."]}}